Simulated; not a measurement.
{"formula": "Cs2HfCl4F2", "space_group": "C2/m", "property": "band gap", "method": {"name": "HSE06, without phonons or spin–orbit coupling, but for the values that name the coupling", "program": "dft", "known_error": "In our tests on ten ionic halides to which it gave 4 to 6 eV, HSE06 was 1.1 to 2.6 eV narrower than the measured band gap."}, "notes": ["The change that spin–orbit coupling makes to the gap is from HSE06 made self-consistent with it.", "Coordinates of k are in the reciprocal axes of the conventional cell."], "values": {"band_gap_eV": 5.71, "gap_type": "direct", "valence_top_at": "Γ", "conduction_bottom_at": "Γ", "least_direct_gap_eV": 5.71, "band_gap_with_spin_orbit_eV": 5.7, "least_direct_gap_with_spin_orbit_eV": 5.7}, "structure": {"cell": {"a": 9.927, "b": 10.224, "c": 7.145, "beta": 134.58}, "sites": [["Cs", "4g", 0, 0.2167, 0], ["Hf", "2c", 0, 0, 0.5], ["Cl", "4h", 0, 0.2419, 0.5], ["Cl", "4i", 0.2854, 0, 0.9773], ["F", "4i", 0.1519, 0, 0.4164]], "relaxed_in": "r²SCAN+rVV10", "starting_structure": "a calculated one, made by putting other elements into a structure from the Materials Project or the Crystallography Open Database and relaxing it with the learned potential PET-OMat"}, "ground_state": {"method": "r²SCAN+rVV10", "program": "dft", "energy_above_hull_meV_per_atom": 36, "band_gap_eV": 4.76, "band_gap_with_spin_orbit_eV": 4.74, "magnetic_order": "none"}, "notes_on_the_results": {"notes": ["The conduction bands are as low at the zone-boundary point k = (1, 0, −0.5), to within 0.01 eV."]}, "run_times": {"this_property": ["HSE06 single point with band energies (9 atoms, 3×3×3 k-mesh, bands at 6 k-points): 10 s on 16 vCPUs (AMD EPYC).", "HSE06 single point (9 atoms, 16 k-points): 13 s on 16 vCPUs (Intel Xeon).", "HSE06+SOC single point (9 atoms, 16 k-points): 52 s on 16 vCPUs (AMD EPYC).", "Together these used 20 vCPU-minutes."]}}